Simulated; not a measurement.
{"formula": "KAlAs2O7", "space_group": "P-1", "property": "Bader charges", "method": {"name": "r²SCAN, with Bader's analysis of the density", "program": "our DFT code", "known_error": "In our tests on over 100 crystals, our DFT code's and VASP's mean charges of an element differed by 0.01 e in the median, and by about 0.3 e at most, in perchlorates, where our DFT code's match a calculation with all the electrons."}, "notes": ["Sites are numbered by element in the order of the structure's list, and are given only where an element's atoms differ by 0.05 e or more.", "A Bader charge is not an oxidation state: in a salt it's usually smaller, and in an alloy it also counts how the atoms share the space.", "Our own script averages the atoms' charges, and gives any maximum of the density on a bond between two like atoms of a non-metal or metalloid to those atoms.", "The remaining notes are on the crystal's structure and ground state.", "The gap in r²SCAN is typically 20 to 30% too narrow, by our tests."], "values": {"mean_charges_e": {"K": 0.89, "Al": 2.62, "As": 2.85, "O": -1.32}, "charges_of_unlike_sites_e": {"O1": -1.34, "O2": -1.31, "O3": -1.21, "O4": -1.35, "O5": -1.33, "O6": -1.34, "O7": -1.34}, "mean_basin_volumes_Å3": {"K": 20.2, "Al": 3.2, "As": 7.6, "O": 15.5}}, "structure": {"cell": {"a": 6.21, "b": 6.3, "c": 8.142, "alpha": 96.43, "beta": 104.74, "gamma": 102.87}, "sites": [["K", "1a", 0, 0, 0], ["K", "1b", 0, 0, 0.5], ["Al", "2i", 0.3763, 0.692, 0.2259], ["As", "2i", 0.173, 0.4678, 0.8109], ["As", "2i", 0.4872, 0.2459, 0.3357], ["O", "2i", 0.0955, 0.6909, 0.2775], ["O", "2i", 0.2153, 0.6503, 0.9865], ["O", "2i", 0.2235, 0.6282, 0.6512], ["O", "2i", 0.3191, 0.3825, 0.2198], ["O", "2i", 0.3371, 0.2898, 0.8212], ["O", "2i", 0.4216, 0.9947, 0.2203], ["O", "2i", 0.4564, 0.2468, 0.5328]], "relaxed_in": "r²SCAN", "starting_structure": "a measured one from the Crystallography Open Database"}, "ground_state": {"method": "r²SCAN", "program": "our DFT code", "energy_above_hull_meV_per_atom": 0, "magnetic_order": "none"}, "run_times": {"this_property": ["Our DFT code, r²SCAN single point with Bader charges (22 atoms, 144 k-points): 10 s on 16 vCPUs (AMD EPYC)."]}}